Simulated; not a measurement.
{"material": "amorphous ScTaO₄ on Si", "family": "amorphous insulators on silicon, germanium and other cubic channels", "design": {"channel": "Si", "host": "Sc", "guest": "Ta", "share": 0.5, "nitrogen": 0}, "what": "one cell of amorphous ScTaO₄", "formula": "Sc17Ta17O68", "method": "Quenched from the melt with the learned potential PET-MAD, which also gave the vibrations, and relaxed with its cell in r²SCAN (our DFT code). The gap with vibrations is from one snapshot, so its difference from the gap at rest is noisy. A gap is at Γ. It passes over one filled level for every 20 anions, and up to as many empty ones that are spread over fewer than ten atoms. The optical permittivity is from r²SCAN in VASP.", "check_against_measurements": {"summary": "This method failed its check, against internal photoemission from one group on 12 channels and photoemission from seven groups on silicon. Between channels, a change in the insulator's conduction edge over the channel's valence edge was 0.68 eV off (root mean square), where 0.5 was allowed and predicting no change gives 0.70. A change of insulator was 0.69 eV off for electrons, against 0.64, and 0.87 for holes, against 0.92. Without silica, both were about twice as far off as predicting no change. Against internal photoemission, the conduction edges of insulators other than silica lay 0.5 eV too low on silicon, on average, and 0.5 eV too high on germanium. Barriers for holes were 0.7 eV too high on average, and Al₂O₃'s and HfO₂'s on silicon 0.9 to 2.3 eV too high. Nine of the alloy channels weren't compared, SiGe among them. The channel's gap, which the barrier for electrons subtracts, is unchecked, as are the density, the permittivity and the bonds.", "properties": {}}, "caveats": ["By our own rule, a cell is partly crystallised if its cations' strongest Bragg peak is over half a perfect crystal's. Glassy ones have 0.15 to 0.4 of it, and some lie between.", "The hybrid's gaps of these glasses can miss those of real films by about 2 eV either way. Silica's is 9.9 eV against a measured 8.9 (Afanas'ev and Stesmans, 2000)."], "quench_ps": 13.8, "partly_crystallised": false, "density_g_cm3": 5.708, "optical_permittivity_zz": 3.897, "gap_ev": {"r2scan": 4.114, "hse06": 5.227, "dielectric_dependent_pbe0": 6.058, "dielectric_dependent_pbe0_with_vibrations": 5.892}, "cations": {"Sc": {"anions_around": 5.941, "median_bond_angstrom": 2.124}, "Ta": {"anions_around": 5.882, "median_bond_angstrom": 1.986}}, "largest_force_left_ev_angstrom": 0.027, "structure_from_learned_potential": {"lattice_angstrom": [[11.291, 0.0, 0.0], [0.0, 11.291, 0.0], [0.0, 0.0, 11.291]], "sites_fractional": [["O", 0.9919, 0.8271, 0.0865], ["Sc", 0.5338, 0.4937, 0.3116], ["Sc", 0.6852, 0.0654, 0.298], ["O", 0.7026, 0.8255, 0.9512], ["Sc", 0.6368, 0.6175, 0.5506], ["O", 0.8198, 0.562, 0.3348], ["O", 0.2121, 0.1542, 0.5671], ["Sc", 0.2228, 0.5957, 0.3764], ["O", 0.723, 0.332, 0.6495], ["O", 0.9635, 0.4572, 0.8155], ["Ta", 0.0162, 0.9444, 0.9584], ["O", 0.319, 0.1162, 0.3679], ["O", 0.2753, 0.7915, 0.7595], ["O", 0.7592, 0.077, 0.7117], ["O", 0.1953, 0.4179, 0.375], ["Ta", 0.3296, 0.1745, 0.6982], ["O", 0.8578, 0.0905, 0.2566], ["O", 0.6402, 0.4803, 0.1448], ["Ta", 0.5917, 0.8102, 0.0946], ["O", 0.8588, 0.0269, 0.9891], ["O", 0.1235, 0.3623, 0.9323], ["Sc", 0.6456, 0.2084, 0.7603], ["O", 0.3006, 0.1265, 0.8576], ["O", 0.5767, 0.6009, 0.7226], ["O", 0.9235, 0.6001, 0.1406], ["O", 0.0785, 0.4527, 0.5833], ["O", 0.9184, 0.8337, 0.8606], ["O", 0.9405, 0.121, 0.5439], ["O", 0.5357, 0.6881, 0.9875], ["O", 0.3529, 0.1134, 0.0892], ["Ta", 0.9181, 0.1486, 0.7121], ["Ta", 0.1671, 0.7195, 0.6555], ["Ta", 0.5252, 0.0784, 0.0465], ["O", 0.4858, 0.2133, 0.6814], ["O", 0.0051, 0.6892, 0.6226], ["O", 0.3535, 0.0038, 0.6745], ["O", 0.2674, 0.6748, 0.5338], ["Ta", 0.8109, 0.4659, 0.2034], ["O", 0.6079, 0.4481, 0.4719], ["Sc", 0.4528, 0.7527, 0.3753], ["O", 0.0615, 0.1074, 0.0382], ["O", 0.6088, 0.6556, 0.3632], ["O", 0.0394, 0.6006, 0.3615], ["O", 0.1249, 0.4953, 0.1349], ["O", 0.7305, 0.7428, 0.16], ["Ta", 0.6378, 0.3548, 0.026], ["Sc", 0.7598, 0.7557, 0.3513], ["O", 0.2672, 0.3324, 0.726], ["O", 0.7957, 0.7004, 0.5204], ["Ta", 0.0291, 0.7186, 0.2322], ["Sc", 0.8571, 0.7167, 0.9989], ["O", 0.3542, 0.8944, 0.4521], ["Ta", 0.7976, 0.4408, 0.7916], ["Ta", 0.1152, 0.3599, 0.2466], ["O", 0.4957, 0.8263, 0.2254], ["Sc", 0.7572, 0.9603, 0.8525], ["O", 0.0479, 0.2387, 0.337], ["O", 0.6457, 0.982, 0.1215], ["Ta", 0.6019, 0.7226, 0.8285], ["Ta", 0.1243, 0.4203, 0.7435], ["O", 0.9489, 0.3591, 0.1634], ["O", 0.1027, 0.9944, 0.3772], ["O", 0.3903, 0.5925, 0.328], ["O", 0.1552, 0.8839, 0.5855], ["Ta", 0.377, 0.2001, 0.2445], ["Sc", 0.2077, 0.1953, 0.9973], ["O", 0.4387, 0.3446, 0.288], ["O", 0.7139, 0.8187, 0.7309], ["Sc", 0.8514, 0.7135, 0.7103], ["O", 0.2299, 0.2725, 0.1642], ["Ta", 0.0097, 0.4803, 0.0051], ["Sc", 0.402, 0.8359, 0.6259], ["O", 0.6415, 0.3824, 0.8608], ["Sc", 0.8957, 0.1581, 0.1024], ["Sc", 0.053, 0.2789, 0.5092], ["Sc", 0.9247, 0.0001, 0.3926], ["O", 0.5222, 0.7519, 0.5415], ["O", 0.1798, 0.5761, 0.7554], ["O", 0.4884, 0.8376, 0.7881], ["O", 0.461, 0.9312, 0.9994], ["Sc", 0.9284, 0.5561, 0.5006], ["O", 0.0167, 0.628, 0.9455], ["O", 0.7332, 0.2362, 0.0767], ["Ta", 0.727, 0.3261, 0.4765], ["O", 0.997, 0.0379, 0.7988], ["O", 0.6121, 0.0933, 0.8998], ["O", 0.8282, 0.4487, 0.0008], ["O", 0.8372, 0.2648, 0.8191], ["Sc", 0.3361, 0.9324, 0.8592], ["O", 0.8915, 0.3703, 0.4809], ["O", 0.8118, 0.534, 0.6521], ["O", 0.7443, 0.3484, 0.2994], ["O", 0.04, 0.2654, 0.697], ["O", 0.7456, 0.9303, 0.3859], ["O", 0.1761, 0.9223, 0.9344], ["O", 0.5011, 0.269, 0.0286], ["Ta", 0.225, 0.9994, 0.4814], ["O", 0.9405, 0.819, 0.3266], ["O", 0.7734, 0.6191, 0.8559], ["O", 0.6796, 0.1744, 0.4457], ["O", 0.1877, 0.7338, 0.2548], ["O", 0.5303, 0.131, 0.2224]]}, "structure_after_r2scan": {"lattice_angstrom": [[11.714, 0.241, -0.314], [0.241, 10.709, -0.272], [-0.314, -0.272, 11.448]], "sites_fractional": [["O", 0.9898, 0.8208, 0.0917], ["Sc", 0.5464, 0.4924, 0.314], ["Sc", 0.6952, 0.0709, 0.2899], ["O", 0.6915, 0.8343, 0.9328], ["Sc", 0.6484, 0.6475, 0.5527], ["O", 0.8468, 0.5451, 0.3338], ["O", 0.2022, 0.1575, 0.5645], ["Sc", 0.2568, 0.6443, 0.3781], ["O", 0.7118, 0.3274, 0.6483], ["O", 0.9588, 0.4539, 0.8067], ["Ta", 0.0243, 0.9389, 0.9718], ["O", 0.3159, 0.102, 0.3614], ["O", 0.249, 0.8132, 0.7536], ["O", 0.7628, 0.0529, 0.7412], ["O", 0.2533, 0.4535, 0.3649], ["Ta", 0.32, 0.1592, 0.7014], ["O", 0.8667, 0.0973, 0.2841], ["O", 0.6651, 0.4873, 0.1174], ["Ta", 0.5938, 0.8209, 0.0775], ["O", 0.8799, 0.0401, 0.02], ["O", 0.1141, 0.3547, 0.9386], ["Sc", 0.6413, 0.2044, 0.7491], ["O", 0.2872, 0.0949, 0.8477], ["O", 0.5652, 0.5871, 0.7056], ["O", 0.8953, 0.5892, 0.1295], ["O", 0.0708, 0.4321, 0.5799], ["O", 0.9023, 0.841, 0.8736], ["O", 0.9226, 0.0857, 0.5572], ["O", 0.5383, 0.6898, 0.9734], ["O", 0.3575, 0.1367, 0.0818], ["Ta", 0.9167, 0.1248, 0.7222], ["Ta", 0.1574, 0.7167, 0.6532], ["Ta", 0.5244, 0.107, 0.055], ["O", 0.4735, 0.1912, 0.7066], ["O", 0.9981, 0.6906, 0.6273], ["O", 0.3418, 0.9952, 0.6163], ["O", 0.2739, 0.6557, 0.5586], ["Ta", 0.814, 0.446, 0.1992], ["O", 0.6055, 0.467, 0.4811], ["Sc", 0.4798, 0.7799, 0.3564], ["O", 0.0783, 0.1002, 0.0587], ["O", 0.6245, 0.6616, 0.3534], ["O", 0.0645, 0.5782, 0.3504], ["O", 0.1056, 0.5263, 0.1348], ["O", 0.7314, 0.756, 0.1459], ["Ta", 0.6611, 0.343, 0.01], ["Sc", 0.7746, 0.7388, 0.3361], ["O", 0.2529, 0.3205, 0.7419], ["O", 0.8079, 0.7013, 0.5085], ["Ta", 0.0378, 0.6978, 0.2148], ["Sc", 0.843, 0.7213, 1.0], ["O", 0.3233, 0.8478, 0.4235], ["Ta", 0.7929, 0.4374, 0.7833], ["Ta", 0.1295, 0.4118, 0.274], ["O", 0.5047, 0.8506, 0.2039], ["Sc", 0.7557, 0.9959, 0.9088], ["O", 0.0629, 0.2934, 0.3548], ["O", 0.6593, 0.003, 0.1042], ["Ta", 0.5938, 0.7144, 0.812], ["Ta", 0.1091, 0.4131, 0.7382], ["O", 0.9611, 0.3587, 0.161], ["O", 0.0838, 0.0385, 0.3937], ["O", 0.4103, 0.6176, 0.3187], ["O", 0.1444, 0.8691, 0.5531], ["Ta", 0.3671, 0.2051, 0.2522], ["Sc", 0.2015, 0.2015, 0.0069], ["O", 0.4445, 0.34, 0.3071], ["O", 0.6942, 0.78, 0.7015], ["Sc", 0.8527, 0.7171, 0.7198], ["O", 0.2243, 0.2886, 0.1767], ["Ta", 0.9939, 0.4713, 0.9995], ["Sc", 0.3872, 0.8105, 0.6137], ["O", 0.6437, 0.3825, 0.8497], ["Sc", 0.9293, 0.1647, 0.1462], ["Sc", 0.0353, 0.2338, 0.5109], ["Sc", 0.9223, 0.9718, 0.4013], ["O", 0.5229, 0.777, 0.5296], ["O", 0.1648, 0.5752, 0.7594], ["O", 0.4667, 0.8264, 0.7788], ["O", 0.4755, 0.9518, 0.9843], ["Sc", 0.9277, 0.5477, 0.501], ["O", 0.994, 0.627, 0.9466], ["O", 0.768, 0.2591, 0.1127], ["Ta", 0.7182, 0.3308, 0.476], ["O", 0.0115, 0.0271, 0.8187], ["O", 0.6339, 0.1494, 0.9259], ["O", 0.8329, 0.422, 0.9745], ["O", 0.8386, 0.2568, 0.8106], ["Sc", 0.3262, 0.91, 0.885], ["O", 0.8773, 0.3507, 0.4863], ["O", 0.8128, 0.5352, 0.6482], ["O", 0.71, 0.37, 0.3056], ["O", 0.029, 0.2449, 0.6976], ["O", 0.7495, 0.9235, 0.3698], ["O", 0.1786, 0.8948, 0.9633], ["O", 0.5187, 0.2958, 0.0538], ["Ta", 0.2238, 0.993, 0.4706], ["O", 0.9481, 0.7947, 0.3225], ["O", 0.7643, 0.6141, 0.8547], ["O", 0.67, 0.1729, 0.4415], ["O", 0.1809, 0.7488, 0.2461], ["O", 0.5215, 0.1223, 0.2249]]}, "run_times": ["r²SCAN and HSE06 on the channel's crystal in our DFT code (8 atoms): 26 s on 16 vCPUs (Intel Xeon).", "melt, quench and vibrations of the glass with PET-MAD, 6 runs (102 atoms): 1,487 to 1,581 s each on 4 vCPUs (AMD EPYC).", "r²SCAN relaxation of the glass in our DFT code, 6 runs (102 atoms): 207 to 460 s each on 16 vCPUs (AMD EPYC).", "levels of the glass in our DFT code, once with HSE06 and twice with dielectric-dependent PBE0, 6 runs (102 atoms): 228 to 411 s each on 16 vCPUs (AMD EPYC).", "melt and quench of the insulator on the channel with PET-MAD, 10 runs (218 atoms): 449 to 1,263 s each on 16 vCPUs (AMD EPYC, Intel Xeon).", "r²SCAN relaxation of the stack in our DFT code, 10 runs (218 atoms): 136 to 573 s each on 16 vCPUs (AMD EPYC, Intel Xeon)."]}